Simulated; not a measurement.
{"formula": "HfCo4Ga3", "space_group": "P4/mmm", "property": "magnetic ground state among collinear orders", "method": {"name": "r²SCAN", "program": "dft", "known_error": "On metals of V to Ni other than oxides and halides in our tests, it told rightly whether a magnet has a net moment or is an antiferromagnet in 82 of 96, made strong magnets' net moments 14% too large on average, and gave moments to 13 of 22 that have no magnetic order. Its competing phases and elements may have used any of our builds. Put on one zero, their energies agreed within 0.13 meV per atom in nine of ten, but about one magnetic run in fifty ended in another state."}, "notes": ["The moments are spins alone, and a site's is that within a sphere whose radius is about 0.4 of its atom's shortest bond.", "The values with spin–orbit coupling rest on a further run, with no atom moved and the spins started along c. All the others leave it out.", "r²SCAN puts the magnetic metals Cr, Fe and Co too low in energy beside many of their compounds, so one that has been made can seem unstable, most of all where that element is among its competing phases.", "Plain r²SCAN's moments in the antiferromagnetic metals that we tested were about right where the measured ones are large, but 1 to 2 μB too high where those are about 2 μB or less. Plain r²SCAN also gives moments, small or large, to many metals that have no magnetic order."], "caution": "Some of these results are doubtful; see the notes after them.", "values": {"magnetic_order": "antiferromagnetic", "kind_of_order_is_decided_in_this_method": true, "net_moment_μB_per_formula_unit": 0.0, "site_moments_μB": {"Co": [0.99, -0.99]}, "with_spin_orbit": {"sizes_of_spin_moments_μB": {"Co": 1.0}}, "without_it_on_the_same_k_points": {"sizes_of_spin_moments_μB": {"Co": 1.01}}, "list_of_orders": [{"order": "the ground state's order (spins opposed in all of the Co–Co pairs at 2.74 Å, none at 2.93 Å and all at 3.11 Å)", "energy_meV_per_magnetic_atom": -37}, {"order": "spins opposed in none of the Co–Co pairs at 2.74 Å, half at 2.93 Å and none at 3.11 Å", "energy_meV_per_magnetic_atom": -18.1}, {"order": "spins opposed in all of the Co–Co pairs at 2.74 Å, none at 2.93 Å and none at 3.11 Å", "energy_meV_per_magnetic_atom": -11.0}, {"order": "spins opposed in none of the Co–Co pairs at 2.74 Å, none at 2.93 Å and all at 3.11 Å", "energy_meV_per_magnetic_atom": -4.6}, {"order": "parallel spins (0.7 μB on Co)", "energy_meV_per_magnetic_atom": 0}]}, "structure": {"cell": {"a": 4.191, "c": 5.779}, "sites": [["Hf", "1a", 0, 0, 0], ["Co", "4i", 0, 0.5, 0.2648], ["Ga", "1b", 0, 0, 0.5], ["Ga", "1c", 0.5, 0.5, 0], ["Ga", "1d", 0.5, 0.5, 0.5]], "relaxed_in": "r²SCAN", "starting_structure": "a calculated one from the Alexandria database"}, "ground_state": {"method": "r²SCAN", "program": "dft", "energy_above_hull_meV_per_atom": 17}, "notes_on_the_results": {"notes": ["By their coarse meshes of k-points, the list's energies can be several meV off.", "Spins are opposed in all of the Co–Co pairs at 2.72 Å and in none at 2.96 Å. The spins form alternating (001) layers, 2.7 to 3.1 Å apart.", "This is the lowest state found from 14 collinear starts. The list's distances and energies, per Co, are from rougher runs with fewer k-points, on the structure relaxed from parallel spins. With the two compared states relaxed and with the full k-points, this state lies 44 meV per Co below parallel spins. The list leaves out further states, from +14.5 up."]}}